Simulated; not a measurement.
{"formula": "Zr2Pt9Ga", "space_group": "P4/mmm", "property": "optical response and colour of a metal", "method": {"name": "r²SCAN", "program": "dft", "known_error": "In our tests on 21 metals, its reflectance near 633 nm missed the measured one by 4 percentage points in the median, but by 19 to 28 in copper, TiN and AuAl₂, and in an earlier test by 38 in VN."}, "notes": ["The spectrum is that of independent particles, without local fields or spin–orbit coupling. The free electrons' damping isn't calculated, but taken as 0.1 eV. The transitions between bands are smeared by 0.1 eV, and their lifetimes, which would smooth peaks and dips, are left out.", "A reflectance is a flat surface's at normal incidence, and the colour is that of its mirror reflection in daylight. They and ε are means over polarisations. The film is free-standing and has that mean ε, and the sunlight is AM1.5G. The sphere is far smaller than the wavelength, and a value for a range is a mean over photon energy.", "The lowest plasmon is taken as the first energy at which ε₁ rises through zero with an ε₂ under 2, or under 5 if that zero is sharp. The strongest peak of energy loss can lie far higher. Over 8 eV ε₁ often grazes zero, so the plasmon can be many eV wide, and another zero could have counted. Its energy hasn't been tested against measurement."], "values": {"unscreened_plasma_energy_of_free_electrons_eV": 2.75, "least_unscreened_plasma_energy_over_polarisations_eV": 2.51, "polarisation_of_plasmon_and_onset": "across c", "lowest_plasmon_eV": 13.2, "interband_onset_eV": null, "reflectance_percent": {"450 nm": 59, "550 nm": 58, "633 nm": 59, "650 nm": 60}, "permittivity_at_633_nm": {"ε1": 11, "ε2": 36}, "interband_ε2": {"0.5 eV": 19, "0.75 eV": 26, "1 eV": 29, "1.25 eV": 23, "1.5 eV": 34, "2 eV": 35, "3 eV": 24, "5 eV": 9.7}, "colour_CIELAB": {"L*": 81, "a*": 1, "b*": -1, "C*": 1}, "sunlight_absorbed_by_an_opaque_piece_percent": 43, "daylight_through_a_10_nm_film_percent": 12, "width_of_hyperbolic_range_eV": 0.0, "absorption_of_a_small_sphere_in_water_um2_per_um3": {"400 to 700 nm": 8.2, "700 to 1350 nm": 2.4}, "mean_interband_ε2_from_800_to_2500_nm": 26}, "structure": {"cell": {"a": 3.994, "c": 11.911}, "sites": [["Zr", "2g", 0, 0, 0.3284], ["Pt", "1c", 0.5, 0.5, 0], ["Pt", "2e", 0, 0.5, 0.5], ["Pt", "2h", 0.5, 0.5, 0.331], ["Pt", "4i", 0, 0.5, 0.1627], ["Ga", "1a", 0, 0, 0]], "relaxed_in": "r²SCAN", "starting_structure": "a calculated one from the Alexandria database"}, "ground_state": {"method": "r²SCAN", "program": "dft", "energy_above_hull_meV_per_atom": 0, "magnetic_order": "none"}, "notes_on_the_results": {"notes": ["The free electrons' plasma energy is 2.75 eV (2.9 across c and 2.5 along c). The plasmon is given for light polarised across c, where the crystal conducts best. That polarisation's ε₁ first rises through zero at 0.42 eV, but with an ε₂ of 27 that is too damped to count as a plasmon. The lowest zero that is sharp, or has little loss, is the plasmon at 13.20 eV.", "Up to 8 eV, the mean ε₂ of the transitions between bands has local peaks of 29 at 0.9 eV and 37 at 1.8 eV. For light polarised across c, the ε₂ of the transitions between bands is already over 1 at 0.3 eV, the lowest energy that is looked at, so no onset is given. A clear window, in which it stays under 1 just above the plasmon, is looked for only where the plasmon lies under 5 eV.", "The absorption of a small sphere of it in water has no strong, clear peak between 0.5 and 5 eV, but rises to 54 μm² per μm³ by 5 eV. The sphere's plasmon needs ε₁ near −3.5 and a small ε₂.", "From 2.68 eV to 2.99 eV, ε₁ is negative for one polarisation and positive for another, and that is the widest of several such stretches. But to count as hyperbolic it has to be larger in size than ε₂ in both, and no such range is 0.05 eV wide. Within that stretch it comes nearest at 2.84 eV, where ε is −3.1 + 27i across c and 2.0 + 25i along c."]}, "run_times": {"this_property": ["r²SCAN single point with independent-particle optics (12 atoms, 324 k-points, 162-point k-mesh for the optics, 213 bands, k·p interpolation between the k-points): 3.7 min on 4 vCPUs (AMD EPYC)."]}}